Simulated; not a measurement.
{"formula": "La6RhZn", "space_group": "I4/mmm", "property": "magnetic moments under pressure", "method": {"name": "r²SCAN, from cells of slightly less and more volume with the shape and atoms relaxed, at 0 K", "program": "dft", "known_error": "In our tests of r²SCAN on three strongly magnetic metals, the net moment's fall with pressure was within 12% of the measured one in two of them, but three times too small in YFe₂, and in 29 crystals whose d ln m/d ln V was 1 or more, another meta-GGA found no magnetic order in half, and typically differed by a factor of two in the rest."}, "notes": ["The remaining notes are on the crystal's structure and ground state.", "r²SCAN can give a metal moments that are too large, or that the real one lacks, and can choose the wrong order."], "values": {"log_moment_slope_with_log_volume": 1.0, "hydrostatic_bulk_modulus_GPa": 37.4}, "structure": {"cell": {"a": 5.267, "c": 18.022}, "sites": [["La", "4e", 0, 0, 0.2535], ["La", "8g", 0, 0.5, 0.0978], ["Rh", "2a", 0, 0, 0], ["Zn", "2b", 0, 0, 0.5]], "relaxed_in": "r²SCAN", "starting_structure": "a calculated one from the Alexandria database"}, "ground_state": {"method": "r²SCAN", "program": "dft", "energy_above_hull_meV_per_atom": 76, "magnetic_order": "antiferromagnetic"}, "notes_on_the_results": {"notes": ["With 2% less and more volume (steps of 0.02 in ln V), and the shape and atoms relaxed, in the same magnetic order, the pressure changes by +0.77 and −0.73 GPa, which is a bulk modulus of 37.4 GPa. Each 1% of volume changes a by 0.29% and c by 0.42%.", "The integral of the spin density's size, which is 0.54 μB per atom, changes by −2.15% when squeezed and by +1.87% when stretched, so d ln m/d ln V is 1.00."]}, "run_times": {"this_property": ["r²SCAN relaxation in a fixed cell, 5 runs (16 atoms, 196 k-points, spin-polarised): from 39 s (1 step) to 1.7 min (3 steps) on 16 vCPUs (Intel Xeon), summing to 6.3 min."]}}